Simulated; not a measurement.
{"formula": "BaSO4", "space_group": "Pnma", "property": "relaxed structure and ground state", "method": {"name": "r²SCANh", "program": "dft", "in_general": "The crystal is relaxed with density functional theory in a plane-wave PAW code, using r²SCANh, a hybrid of r²SCAN with a tenth of exact exchange, with spin. DFT starts from a learned potential's guess (PET-MAD or PET-OMat) where that lies near the starting structure, and from the starting structure too where the guess goes far. A few collinear magnetic orders are tried wherever a moment survives, and the relaxation keeps the starting symmetry unless such an order lowers it. All this is at 0 K, for perfectly ordered crystals, without zero-point energy, spin–orbit coupling, a Hubbard U or long-range dispersion forces. Here r²SCAN relaxes each crystal first and searches its magnetic orders. r²SCANh then relaxes it again on a coarser k-mesh, and its energy is corrected to the usual mesh by the change that r²SCAN shows between the two. That leaves an error of about 2 meV per atom in an insulator, and up to 20 in a metal. Where both functionals give a crystal no moments and a gap of over 0.15 eV, and r²SCAN shows that the coarser mesh displaces its structure, that is corrected in the same way."}, "structure": {"cell": {"a": 8.886, "b": 5.45, "c": 7.162}, "sites": [["Ba", "4c", 0.1846, 0.25, 0.1577], ["S", "4c", 0.0634, 0.25, 0.6904], ["O", "4c", 0.1847, 0.25, 0.5502], ["O", "4c", 0.4137, 0.25, 0.8944], ["O", "8d", 0.0805, 0.0298, 0.8109]], "relaxed_in": "r²SCANh", "starting_structure": "a measured one from the Crystallography Open Database", "before_relaxation": {"space_group": "Pnma", "cell": {"a": 8.881, "b": 5.454, "c": 7.157}, "sites": [["Ba", "4c", 0.1845, 0.25, 0.1584], ["S", "4c", 0.0625, 0.25, 0.691], ["O", "4c", 0.1824, 0.25, 0.5501], ["O", "4c", 0.412, 0.25, 0.8927], ["O", "8d", 0.0806, 0.0301, 0.8111]]}}, "values": {"volume_Å3_per_atom": 14.45, "density_g_per_cm3": 4.47, "formation_energy_eV_per_atom": -2.475, "band_gap_eV": 7.98, "least_direct_gap_eV": 8.04, "magnetic_order": "none"}, "measured": ["Measured at 293 K: a = 8.881 Å, b = 5.454 Å and c = 7.157 Å (Paulsen et al., Zeitschrift für Kristallographie - New Crystal Structures, 2023; COD 8107510). The relaxed volume is 0.1% larger. In the measured cell, the relaxed fractional coordinates put every atom within 0.02 Å of its measured place."], "notes_on_the_results": {"notes": ["Relaxed BaSO₄: space group Pnma, 24 atoms in the primitive cell, 14.45 Å³ per atom, 4.47 g/cm³", "Neighbours: Ba has 12 O at 2.78 to 3.33 Å. S has 4 O (1 at 1.46, 1 at 1.47 and 2 at 1.49 Å). O1 has 1 S at 1.47 Å and 3 Ba (1 at 2.81 and 2 at 3.06 Å). O2 has 1 S at 1.46 Å and 3 Ba (1 at 2.78 and 2 at 3.33 Å). O3 has 1 S at 1.49 Å and 3 Ba (1 at 2.81, 1 at 2.82 and 1 at 2.91 Å). The shortest Ba–S distance is 3.52 Å.", "Formation energy: −2.475 eV per atom, from bcc Ba (space group Im-3m), orthorhombic S₈ (space group Fddd) and O₂ molecules.", "Magnetism: no moments.", "r²SCAN had relaxed the crystal to 14.52 Å³ per atom.", "Band gap (r²SCANh): 7.98 eV, indirect, from a point near k = (0, 0, 0.33) to Γ. At their nearest, the two edges' k-points lie 0.29 Å⁻¹ apart. The least direct gap is 8.04 eV, at Γ. On this structure r²SCAN's gap is 7.08 eV, and its least direct gap is 7.13 eV. Here k is in the reciprocal axes of the conventional cell."]}, "run_times": {"this_calculation": ["The learned potential PET-MAD, first guess at the structure, which DFT may not use (24 atoms): 11 s on 4 vCPUs (Intel Xeon).", "r²SCAN single point, 3 runs (24 atoms): from 5 s (12 k-points) to 34 s (120 k-points) on 4 vCPUs, summing to 72 s.", "r²SCAN single point (24 atoms, 120 k-points): 5 s on 16 vCPUs (AMD EPYC).", "r²SCAN relaxation (24 atoms, 36 k-points, 7 steps): 65 s on 4 vCPUs (Intel Xeon 6975P-C).", "r²SCANh relaxation (24 atoms, 12 k-points, 7 steps): 3.9 min on 16 vCPUs (AMD EPYC).", "r²SCAN single point with band energies, 2 runs (24 atoms, 36 k-points): 7 s (bands at 56 k-points) and 8 s (bands at 20 k-points) on 16 vCPUs.", "r²SCAN single point with band energies (24 atoms, 36 k-points, bands at 13 k-points): 11 s on 4 vCPUs (AMD EPYC).", "r²SCANh single point with band energies (24 atoms, 24 k-points, bands at 2 k-points): 55 s on 16 vCPUs (AMD EPYC).", "Together these used 93 vCPU-minutes."]}}